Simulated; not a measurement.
{"formula": "NaCrSi2O6", "space_group": "C2/c", "property": "magnetic ground state among collinear orders", "method": {"name": "r²SCAN+U (U = 1 eV on Cr)", "program": "dft", "known_error": "On oxides and halides with a U in our tests, it told rightly whether a magnet has a net moment or is an antiferromagnet in 158 of 184, missed measured ordered moments by 0.3 μB on average, and gave an order to 10 of 11 that really have none. Its competing phases and elements may have used one too. Put on one zero, their energies agreed within 0.13 meV per atom in nine of ten, but about one magnetic run in fifty ended in another state."}, "notes": ["The moments are spins alone, and a site's is that within a sphere whose radius is about 0.4 of its atom's shortest bond.", "In our tests on oxides, the gap in r²SCAN with a U missed measured ones by 0.5 eV on average, and was about as often too wide as too narrow."], "caution": "Some of these results are doubtful; see the notes after them.", "structure": {"cell": {"a": 9.593, "b": 8.714, "c": 5.28, "beta": 107.68}, "sites": [["Na", "4e", 0, 0.2006, 0.25], ["Cr", "4e", 0, 0.5924, 0.25], ["Si", "8f", 0.2072, 0.0916, 0.7648], ["O", "8f", 0.114, 0.4201, 0.1375], ["O", "8f", 0.1393, 0.2589, 0.6944], ["O", "8f", 0.1467, 0.0097, 0.9899]], "relaxed_in": "r²SCAN+U (U = 1 eV on Cr)", "starting_structure": "a measured one from the Crystallography Open Database"}, "values": {"magnetic_order": "ferromagnetic", "kind_of_order_is_decided_in_this_method": false, "net_moment_μB_per_formula_unit": 3.0, "magnetisation_T": 0.33, "site_moments_μB": {"Cr": 2.42}, "list_of_orders": [{"order": "parallel spins", "energy_meV_per_magnetic_atom": 0}, {"order": "spins opposed in none of the Cr–Cr pairs at 3.09 Å and half at 5.46 Å", "energy_meV_per_magnetic_atom": 0.3}, {"order": "spins opposed in none of the Cr–Cr pairs at 3.09 Å and all at 5.46 Å", "energy_meV_per_magnetic_atom": 0.6}, {"order": "spins opposed in 1/4 of the Cr–Cr pairs at 3.09 Å and 3/4 at 5.46 Å", "energy_meV_per_magnetic_atom": 1.0}, {"order": "spins opposed in all of the Cr–Cr pairs at 3.09 Å and all at 5.46 Å", "energy_meV_per_magnetic_atom": 2.8}]}, "measured": ["The measured magnetic order is antiferromagnetic, at 1.5 K, by neutron diffraction, on a powder (Tian et al., Physical Review B, 2019).", "A real order can be non-collinear, or repeat over a longer distance than any of the few arrangements that are calculated.", "Measured: ordered moment 2.3 μB (for Cr)."], "ground_state": {"method": "r²SCAN+U", "program": "dft", "energy_above_hull_meV_per_atom": 0}, "notes_on_the_results": {"notes": ["By their coarse meshes of k-points, the list's energies can be several meV off.", "The magnetic order is undecided, since the lowest states are too close to rank with confidence. One of them has opposed spins and no net moment, and the values are for another.", "This is the lowest state found from 12 collinear starts. The list's distances and energies, per Cr, are from rougher runs with fewer k-points, on the structure relaxed from parallel spins. With the full k-points, and relaxed only where that promised a gain, the best other state lies 0.3 meV per Cr higher. The gap depends on the order: in r²SCAN+U and on the same k-points, another state, with opposed spins and no net moment, has a gap that is 0.12 eV wider. In the rougher runs, an opposed order at +1.7 meV per Cr has a gap in r²SCAN+U that is 0.37 eV wider than parallel spins'. The list leaves out further states, from +1.4 up."]}}